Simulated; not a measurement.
{"formula": "Ca2SnS4", "space_group": "Pbam", "property": "refractive index and optical absorption", "method": {"name": "r²SCAN by independent particles, moved to HSE06's gap, without excitons, local fields, phonons or spin–orbit coupling", "program": "dft", "known_error": "In our tests on 54 crystals with direct gaps over 1.2 eV, it missed the refractive index measured below the gap by 3% on average, while Abbe numbers were about a quarter too high, and absorption near the edge was often only half the measured."}, "notes": ["The onsets share the error of HSE06's gap. In our tests on 150 semiconductors to which it gave 1 to 4 eV, HSE06 missed the measured gap by 0.3 eV on average, and was up to about 1 eV too narrow in ionic ones.", "Coordinates of k are in the reciprocal axes of the conventional cell.", "The remaining notes are on the crystal's structure and ground state.", "The gap in r²SCAN is typically 20 to 30% too narrow, by our tests."], "caution": "Some of these results are doubtful; see the notes after them.", "structure": {"cell": {"a": 7.079, "b": 11.453, "c": 3.948}, "sites": [["Ca", "4g", 0.0929, 0.3155, 0], ["Sn", "2b", 0, 0, 0.5], ["S", "4g", 0.2353, 0.0509, 0], ["S", "4h", 0.1254, 0.7971, 0.5]], "relaxed_in": "r²SCAN", "starting_structure": "a calculated one from the Alexandria database"}, "values": {"refractive_index_at_long_wavelengths": 2.44, "electronic_permittivity": 5.93, "refractive_index_at_589_nm": 2.67, "refractive_index_at_589_nm_by_polarisation": {"along a": 2.59, "along b": 2.78, "along c": 2.63}, "birefringence_at_long_wavelengths": 0.064, "birefringence_at_589_nm": 0.183, "abbe_number": null, "onset_of_direct_absorption_at_1_per_μm_eV": 2.22, "onset_above_band_gap_eV": 0.51, "onset_of_direct_absorption_at_10_per_μm_eV": 3.02, "direct_absorption_at_589_nm_per_μm": 0.054, "efficiency_of_an_ideal_solar_cell_0.5_μm_thick_by_direct_absorption_percent": 13.3}, "ground_state": {"method": "r²SCAN", "program": "dft", "energy_above_hull_meV_per_atom": 20, "magnetic_order": "none"}, "notes_on_the_results": {"notes": ["Every transition is moved up by 0.60 eV, which makes the least direct gap 1.81 eV, as in HSE06. The band gap in HSE06 is 1.71 eV, and without phonons nothing is absorbed between the two.", "The transition across r²SCAN's least direct gap, at the zone-boundary point k = (0, 0, 0.5), is forbidden or nearly so: its Kane energy 2|p|²/m is under 0.01 eV. The first transition at that point whose mean Kane energy is 1 eV or more lies 2.20 eV higher.", "Direct absorption that is under 1 per μm, but can still matter in a thick piece, begins at the least direct gap of 1.81 eV.", "Some polarisation reaches 1 per μm at 2.15 eV, and at 2.42 eV all of them do, a spread of 0.27 eV. By axis, it is first reached at 2.41 eV along a, 2.15 eV along b and 2.42 eV along c.", "Up to 9 eV, the mean ε₂, smoothed by 0.1 eV, has peaks of 3.5 at 3.8 eV and 12 at 6.4 eV.", "Light of 589 nm lies above the direct gap, so the index there is the real part of a complex one, which we haven't tested and which can change fast with the wavelength. The mean index rises by 0.1963 from 656 to 486 nm, for an Abbe number of 8.5, which doesn't count, since the crystal absorbs at or near those wavelengths.", "Sunlight (AM1.5G) offers 22.2 mA/cm² above the band gap of 1.71 eV, of which a film 500 nm thick on a mirror, with no reflection at its front, absorbs 10.4 by direct transitions. With only the radiative loss of a perfect absorber with that gap, a film's efficiency would be 13.3%.", "The remaining notes are on the crystal's structure and ground state.", "Another structure of this formula, one from the Materials Project in space group Pnma, lies 19 meV per atom below the crystal."]}, "run_times": {"this_property": ["HSE06 single point with band energies (14 atoms, 48 k-points, bands at 1 k-point): 20 s on 16 vCPUs (AMD EPYC).", "r²SCAN single point with independent-particle optics (14 atoms, 60 k-points, 30-point k-mesh for the optics, 138 bands, k·p interpolation between the k-points): 56 s on 4 vCPUs (AMD EPYC).", "r²SCAN single point with independent-particle optics (14 atoms, 60 k-points, 1 k-point for the optics, 41 empty bands): 19 s on 4 vCPUs (AMD EPYC).", "Together these used 10 vCPU-minutes."]}}